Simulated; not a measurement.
{"formula": "Ba6AuGa2N", "space_group": "P2_1/c", "property": "relaxed structure and formation energy", "method": {"name": "r²SCAN", "program": "dft", "known_error": "On alloys and other crystals with few anions or none in our tests, it missed measured formation enthalpies by 0.05 eV per atom and volumes by 1.5% on average. Its competing phases and elements may have used any of our builds. Put on one zero, their energies agreed within 0.13 meV per atom in nine of ten, but about one magnetic run in fifty ended in another state."}, "notes": ["A learned potential took the relaxation's first steps, and DFT finished it. No distortion of lower symmetry was looked for, except any that an order of spins or orbitals brings, so the crystal may be unstable against one.", "The values with spin–orbit coupling rest on a further run, with no atom moved and the spins started along c. All the others leave it out.", "The hull is built from a list of measured and predicted phases of these elements, in the same method. Most of those were relaxed by a learned potential and then loosely by DFT, which in a few left the potential's cell as it was.", "In our tests the cohesive energies of 22 transition metals missed by 0.4 eV per atom on average, and a compound carries its elements' errors in proportion.", "The states at the Fermi level are averaged over about 0.1 eV.", "A label such as Ba1 counts that element's sites, in the structure's order.", "The formation energy is relative to bcc Ba, fcc Au, α-Ga and N₂ molecules.", "Our list of phases has no other structure of this formula, so none was compared.", "r²SCAN can give a metal moments that are too large, or that the real one lacks, and can choose the wrong order."], "values": {"formation_energy_eV_per_atom": -0.478, "energy_above_hull_meV_per_atom": 74, "cohesive_energy_eV_per_atom": 3.09, "band_gap_eV": 0.0, "states_at_fermi_level_per_eV_per_atom": 0.4, "unenhanced_sommerfeld_coefficient_mJ_per_K2_per_mol_of_atoms": 0.94, "density_g_per_cm3": 5.11, "volume_Å3_per_atom": 38.13, "magnetic_order": "ferromagnetic", "kind_of_order_is_decided_in_this_method": true, "net_moment_μB_per_formula_unit": 2.0, "formation_energy_with_spin_orbit_eV_per_atom": -0.472, "band_gap_with_spin_orbit_eV": 0.0, "states_at_fermi_level_with_spin_orbit_per_eV_per_atom": 0.4, "dimensions_of_bonding": 3, "is_polar": false, "nearest_neighbours_Å": {"Ba–N": 2.74, "Ba–Au": 3.24, "Ba–Ga": 3.42}, "neighbours": {"Ba1": "1 N at 2.77 Å, 1 Au at 3.31 Å, 3 Ga (1 at 3.42, 1 at 3.66 and 1 at 4.07 Å) and 4 Ba at 3.84 to 3.98 Å", "Ba2": "1 N at 2.81 Å, 1 Au at 3.26 Å, 3 Ga (1 at 3.50, 1 at 3.78 and 1 at 3.91 Å) and 4 Ba (2 at 3.91, 1 at 3.94 and 1 at 3.98 Å)", "Ba3": "1 N at 2.74 Å, 1 Au at 3.24 Å and 2 Ga at 3.44 and 3.49 Å", "Au": "6 Ba (2 at 3.24, 2 at 3.26 and 2 at 3.31 Å) [octahedron]", "Ga": "8 Ba at 3.42 to 4.07 Å", "N": "6 Ba (2 at 2.74, 2 at 2.77 and 2 at 2.81 Å) [NBa₆ octahedron]"}, "lowest_mixture_of_other_formulas": [{"formula": "Ba6Ga5N", "space_group": "R-3c", "share_of_atoms": 0.48, "formation_energy_eV_per_atom": -0.574, "structure_is_from": "the Materials Project"}, {"formula": "Ba2Au", "space_group": "Fd-3m", "share_of_atoms": 0.18, "formation_energy_eV_per_atom": -0.562, "structure_is_from": "Alexandria"}, {"formula": "Ba2N", "space_group": "R-3m", "share_of_atoms": 0.18, "formation_energy_eV_per_atom": -0.59, "structure_is_from": "the Materials Project"}, {"formula": "Ba3Au", "space_group": "P6_322", "share_of_atoms": 0.16, "formation_energy_eV_per_atom": -0.436, "structure_is_from": "our own calculations"}], "energy_above_that_mixture_meV_per_atom": 74}, "structure": {"cell": {"a": 7.886, "b": 8.43, "c": 13.888, "beta": 124.31}, "sites": [["Ba", "4e", 0.1549, 0.169, 0.4441], ["Ba", "4e", 0.2855, 0.7122, 0.4478], ["Ba", "4e", 0.3759, 0.0296, 0.2725], ["Au", "2a", 0, 0, 0], ["Ga", "4e", 0.2244, 0.0821, 0.7526], ["N", "2d", 0.5, 0, 0.5]], "relaxed_in": "r²SCAN", "before_relaxation": {"source": "a calculated one from the Alexandria database", "space_group": "P2_1/c", "cell": {"a": 7.919, "b": 8.529, "c": 13.956, "beta": 124.05}, "sites": [["Ba", "4e", 0.1515, 0.1701, 0.4411], ["Ba", "4e", 0.2836, 0.7124, 0.4459], ["Ba", "4e", 0.3831, 0.0297, 0.2724], ["Au", "2a", 0, 0, 0], ["Ga", "4e", 0.2205, 0.0871, 0.7532], ["N", "2d", 0.5, 0, 0.5]]}}, "run_times": {"relaxation_and_ground_state": ["The learned potential PET-MAD, first guess at the structure, which DFT may not use (20 atoms): 14 s on 4 vCPUs (AMD EPYC).", "r²SCAN single point, 16 runs: from 7 s (20 atoms, 72 k-points, light settings) to 4.0 min (40 atoms, 32 k-points, spin-polarised, light settings) on 16 vCPUs, summing to 25 min.", "r²SCAN relaxation, 5 runs (spin-polarised): from 47 s (20 atoms, 140 k-points, 2 steps) to 8.2 min (40 atoms, 70 k-points, 2 steps) on 16 vCPUs, summing to 17 min.", "r²SCAN single point with band energies, 2 runs (20 atoms, 140 k-points, spin-polarised): 77 s (bands at 124 k-points) and 2.5 min (bands at 44 k-points) on 16 vCPUs.", "r²SCAN single point with density of states (20 atoms, 36 k-points, 288-point k-mesh for the density of states, spin-polarised): 1.7 min on 16 vCPUs (Intel Xeon).", "r²SCAN+SOC single point with density of states (20 atoms, 36 k-points, 288-point k-mesh for the density of states): 7.2 min on 16 vCPUs (Intel Xeon).", "Together these used 15 vCPU-hours."]}}